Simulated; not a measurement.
{"formula": "TlNbWO6", "space_group": "Imma", "property": "electric field gradients and quadrupole couplings", "method": {"name": "r²SCAN", "program": "dft", "known_error": "In our tests on 74 crystals, 83 quadrupole couplings of various elements lay typically 10% from the measured ones, and within 25% four times in five, though small ones can be far off."}, "notes": ["The gradients are for atoms at rest. Vzz is the tensor's principal value of largest size. A coupling is the size of eQVzz/h, for the isotope's tabulated quadrupole moment Q (Stone, IAEA, INDC(NDS)-0833, 2021). A site's number counts its element's sites in the structure's order.", "Spin–orbit coupling is left out, which can move the gradients at and beside Tl and W. In our tests it moved some heavy elements' by next to nothing, and Bi's in Bi₂Se₃ by over half.", "We haven't compared a gradient at Tl and W with measurement, so the known error doesn't cover it.", "The remaining notes are on the crystal's structure and ground state.", "In a wide-gap oxide of Ti, V, Nb, Ta, Mo or W, the gap in r²SCAN is typically 0 to 15% below the measured edge of absorption, by our tests.", "With spin–orbit coupling a gap in r²SCAN is usually too narrow, so it needn't be nearer the real one than the gap without."], "caution": "Some of these results are doubtful; see the notes after them.", "values": {"sites": {"Tl": {"Vzz_1e21_V_per_m2": -7.53, "asymmetry": 0.32}, "Nb": {"Vzz_1e21_V_per_m2": 3.47, "asymmetry": 0.9, "Vzz_axis": "along a", "isotope": "93Nb", "quadrupole_coupling_size_MHz": 26.9, "highest_NQR_line_MHz": 4.16}, "W": {"Vzz_1e21_V_per_m2": 11.5, "asymmetry": 0.43}, "O1": {"Vzz_1e21_V_per_m2": 2.95, "asymmetry": 0.09, "isotope": "17O", "quadrupole_coupling_size_MHz": 1.82, "highest_NQR_line_MHz": 0.546}, "O2": {"Vzz_1e21_V_per_m2": 0.64, "asymmetry": 0.09, "isotope": "17O", "quadrupole_coupling_size_MHz": 0.399, "highest_NQR_line_MHz": 0.119}, "O3": {"Vzz_1e21_V_per_m2": 1.16, "asymmetry": 0.99, "isotope": "17O", "quadrupole_coupling_size_MHz": 0.719, "highest_NQR_line_MHz": 0.191}}}, "structure": {"cell": {"a": 7.285, "b": 7.351, "c": 10.395}, "sites": [["Tl", "4e", 0, 0.25, 0.6651], ["Nb", "4a", 0, 0, 0], ["W", "4c", 0.25, 0.25, 0.25], ["O", "4e", 0, 0.25, 0.3071], ["O", "4e", 0, 0.25, 0.9333], ["O", "16j", 0.1892, 0.067, 0.1282]], "relaxed_in": "r²SCAN", "starting_structure": "a calculated one from the Materials Project"}, "ground_state": {"method": "r²SCAN", "program": "dft", "energy_above_hull_meV_per_atom": 24, "magnetic_order": "none"}, "notes_on_the_results": {"notes": ["By Löwdin's projections, Nb's d orbitals hold 2.99 electrons, and dxy + dx²−y² − (dxz + dyz)/2 − dz² is +0.02, with z along the axis of Vzz. These counts move charge from anions to cations, so they compare only between sites with like neighbours, and to about 0.03 electron. A positive imbalance makes Vzz more positive, but uneven p orbitals, which aren't counted, often outweigh it.", "Where the asymmetry is near 1, Vzz's sign and axis say little.", "The remaining notes are on the crystal's structure and ground state.", "The crystal's relaxation moved far from the starting structure.", "The crystal lies 24 meV per atom above another structure of this formula, one from our own calculations in space group Ima2."]}, "run_times": {"this_property": ["r²SCAN single point with electric field gradients (18 atoms, 5×5×5 k-mesh): 27 s on 4 vCPUs (Intel Xeon).", "r²SCAN single point (18 atoms, 5×5×5 k-mesh): 29 s on 4 vCPUs (Intel Xeon).", "Together these used 3.7 vCPU-minutes."]}}